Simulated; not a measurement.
{"material": "amorphous AlN", "nominal_atomic_percent": {"Al": 50.0, "N": 50.0}, "how_its_cells_were_made": "The learned potential PET-MAD-S 1.6 cooled 6 melts of about 100 atoms (starting temperature 3400 to 3800 K) at 75 to 83 K/ps, with its pressure corrected to DFT's, to 45% of their starting temperature, and then to 300 K in a few ps. VASP, in r²SCAN+rVV10 without spin, then relaxed each glass's atoms and volume at 0 K. Springs kept the hot anions from pairing. So fast a quench leaves more disorder than a real glass has, and the composition may really crystallise or unmix.", "cell": "Number 2 of 6. One cell's values scatter about the glass's.", "atoms_in_the_cell": {"Al": 50, "N": 50}, "structure": {"method": "A learned potential's quench, last relaxed in r²SCAN+rVV10 by our DFT code.", "cubic_cell_side_angstrom": 10.356, "positions_angstrom": {"Al": [[7.49, 8.1, 4.7], [8.56, 0.04, 6.87], [2.02, 6.17, 6.13], [8.45, 6.76, 2.76], [4.44, 9.57, 4.45], [5.47, 1.64, 2.17], [1.78, 9.14, 3.25], [6.08, 8.88, 1.82], [7.49, 3.97, 3.14], [4.31, 1.22, 6.93], [7.29, 8.06, 9.22], [9.46, 7.59, 7.21], [4.43, 3.49, 4.45], [4.3, 2.67, 9.91], [1.16, 3.87, 4.75], [5.23, 9.81, 9.46], [0.79, 6.96, 2.36], [1.96, 1.25, 4.15], [10.16, 9.97, 8.84], [2.94, 3.44, 7.29], [1.2, 2.49, 9.46], [2.88, 5.83, 3.13], [5.04, 6.09, 5.81], [7.02, 3.23, 0.11], [10.02, 4.31, 0.97], [8.53, 2.25, 8.09], [5.54, 6.54, 3.28], [3.46, 0.28, 1.54], [9.49, 6.61, 9.99], [9.07, 2.21, 4.85], [2.8, 0.14, 8.89], [8.33, 1.73, 1.98], [3.47, 7.88, 0.78], [3.78, 7.57, 8.19], [7.52, 5.29, 8.18], [0.64, 0.94, 1.1], [0.77, 1.6, 6.8], [2.52, 3.13, 1.92], [6.33, 3.37, 6.93], [2.09, 5.19, 9.95], [1.67, 9.24, 6.44], [6.59, 5.8, 0.84], [9.01, 9.69, 2.85], [4.22, 5.5, 0.61], [7.83, 0.26, 0.04], [8.29, 5.27, 5.61], [0.05, 7.2, 4.7], [0.12, 4.58, 7.8], [6.67, 1.27, 4.81], [6.0, 8.91, 6.57]], "N": [[7.28, 3.47, 8.6], [0.28, 5.17, 9.61], [2.51, 7.64, 2.36], [3.68, 9.55, 0.11], [4.4, 5.37, 4.13], [0.51, 2.07, 5.01], [0.06, 8.47, 3.33], [9.1, 5.7, 7.27], [3.64, 6.37, 6.84], [4.68, 1.14, 8.8], [8.39, 3.53, 1.44], [1.81, 0.42, 2.41], [4.62, 3.04, 6.33], [2.78, 3.59, 9.18], [8.25, 0.92, 3.71], [2.7, 4.94, 1.5], [2.7, 3.0, 3.83], [6.58, 5.19, 6.48], [9.75, 6.22, 1.5], [6.79, 1.56, 0.89], [5.41, 0.17, 5.75], [7.6, 6.29, 9.76], [5.15, 7.08, 1.49], [3.89, 2.06, 1.25], [8.68, 6.73, 4.61], [7.82, 1.82, 6.3], [10.28, 2.75, 8.07], [5.99, 2.69, 3.66], [9.28, 0.29, 1.27], [0.08, 10.23, 6.96], [0.85, 2.83, 1.01], [2.88, 9.1, 7.77], [3.28, 6.61, 9.79], [2.57, 9.82, 4.8], [7.01, 5.65, 2.63], [5.59, 7.81, 4.87], [1.17, 0.6, 9.71], [7.6, 8.47, 2.85], [0.77, 7.57, 6.31], [1.25, 5.81, 4.07], [5.52, 4.3, 0.28], [7.9, 8.77, 6.38], [6.7, 9.23, 0.14], [1.52, 4.45, 6.52], [8.75, 3.93, 4.46], [5.64, 8.34, 8.25], [4.94, 10.15, 2.71], [9.36, 8.21, 9.0], [8.46, 0.52, 8.71], [2.51, 1.57, 7.21]]}}, "density": {"method": "The volume that VASP's r²SCAN+rVV10 gave after the learned potential's quench.", "known_error": "It was 4% from the measured density (root mean square) in 45 oxide glasses and dense films.", "g_per_cm3": 3.06}, "thermal_conductivity": {"method": "Calculated by the harmonic theory of Allen and Feldman, in r²SCAN+rVV10 without spin, by our plane-wave PAW DFT code. That relaxed the cell's atoms again at its volume, to 0.003 eV/Å, and found its force constants by perturbation theory, at 500 eV and Γ. They were interpolated to 4×4×4 wavevectors, with the long-ranged forces of the Born charges. A mode's diffusivity sums its couplings to the others by the heat flux, and we gave that sum's delta function a Gaussian's standard deviation of 1.7 meV, which is four spacings of the lower half of the modes. The modes have Bose–Einstein statistics, and the structure is frozen at every temperature. Anharmonicity, the long free paths of sound waves, any electrons' heat and a film's interfaces are left out.", "known_error": "It usually reads low, and it failed its check on films. For about 55 bulk oxide glasses at room temperature, it gave a median 0.8 of the measured value, and 0.65 to 1.1 for eight in ten. About a quarter of those were measured as diffusivities, which we multiplied by our own heat capacities. For 19 oxide and nitride films the median was 0.8 too, but that range was 0.5 to 1.6, and it predicted the changes between one laboratory's films no better than assuming none. In–Zn and In–Ga–Zn oxides read 0.45 to 0.75, and no oxide of Hf or Zr could be checked. Other temperatures are nearly unchecked, and the cold values can be much lower still, as Si₃N₄'s was at 100 K.", "cautions": ["Some of these results are doubtful; see the notes after them."], "at_300_k_w_per_m_k": 1.66, "along_x_y_and_z_at_300_k_w_per_m_k": [1.65, 1.66, 1.67], "by_temperature_w_per_m_k": {"100 K": 0.615, "150 K": 1.0, "200 K": 1.3, "250 K": 1.51, "300 K": 1.66, "400 K": 1.85, "500 K": 1.97, "600 K": 2.03}, "notes_on_the_results": {"cautions": ["In this cell, halving or doubling the Gaussian changes the value at 300 K by 10%.", "In this cell, halving or doubling the Gaussian changes the value at 100 K by 23%."]}}, "dielectric_response": {"method": "Perturbation theory in r²SCAN+rVV10 by our DFT code, on a shifted 2×2×2 mesh, with the ions' part from the harmonic modes at Γ. One soft mode can dominate that part in a cell.", "known_error": "These weren't themselves checked against measurements. In 356 oxide cells both constants were a median 2% above those of a method in VASP, whose static constant erred by about 25% against measured oxides. That one was 1.6 to 1.8 times too high for five of nine films with much La or Zr, and only 0.4 to 0.6 of the four highest measured constants, those of Nb₂O₅, SrTa₂O₆, LaLuO₃ and a bismuth borate.", "electronic_dielectric_constant": 4.38, "static_dielectric_constant": 10.2, "mean_born_charges_e": {"Al": 2.59, "N": -2.59}}, "run_times": ["r²SCAN+rVV10 relaxation, perturbation theory with a field and Allen–Feldman sums in our DFT code (100 atoms): 337 s on 16 vCPUs (AMD EPYC)."]}